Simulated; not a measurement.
{"formula": "GdYMn2Cl2", "space_group": "P3m1", "property": "band gap", "method": {"name": "HSE06, without phonons or spin–orbit coupling", "program": "dft", "known_error": "In our tests HSE06 left no gap in two magnets that are measured to have one of about 1 eV or more."}, "notes": ["The calculation keeps the crystal's symmetry, so it could miss a gap that needs orbitals or charges to order, or atoms to pair.", "The remaining notes are on the crystal's structure and ground state.", "Without a U, r²SCAN+rVV10 can turn an insulating oxide or halide with moments into a metal.", "r²SCAN+rVV10 can give a metal moments that are too large, or that the real one lacks, and can choose the wrong order."], "caution": "The crystal's structure or ground state is in some doubt; see the notes after the results.", "values": {"band_gap_eV": 0.0}, "structure": {"cell": {"a": 3.897, "c": 10.716}, "sites": [["Gd", "1a", 0, 0, 0], ["Y", "1a", 0, 0, 0.4178], ["Mn", "1b", "1/3", "2/3", 0.1986], ["Mn", "1c", "2/3", "1/3", 0.2229], ["Cl", "1b", "1/3", "2/3", 0.5715], ["Cl", "1c", "2/3", "1/3", 0.8427]], "relaxed_in": "r²SCAN+rVV10", "starting_structure": "a calculated one from the Open Quantum Materials Database"}, "ground_state": {"method": "r²SCAN+rVV10", "program": "dft", "energy_above_hull_meV_per_atom": 66, "band_gap_eV": 0.0, "magnetic_order": "ferrimagnetic", "kind_of_order_is_decided_in_this_method": false}, "notes_on_the_results": {"notes": ["The bands touch, cross or nearly do, so any gap is under 0.05 eV.", "The band edges aren't followed once the gap has closed, so how far the bands overlap or have crossed is unknown.", "Neither spin has a gap at the Fermi level in HSE06.", "The remaining notes are on the crystal's structure and ground state.", "The crystal's relaxation moved far from the starting structure.", "The magnetic order is undecided, since the lowest states are too close to rank with confidence."]}, "run_times": {"this_property": ["HSE06 single point with band energies, 2 runs (6 atoms, 144 k-points, bands at 7 k-points, spin-polarised): 67 s to 2.1 min each on 16 vCPUs (Intel Xeon).", "PBEsol+U single point, 2 runs (6 atoms, 36 k-points, spin-polarised): 15 to 21 s each on 4 vCPUs (Intel Xeon).", "PBEsol+U search for the lowest filling of the orbitals (6 atoms, 36 k-points, spin-polarised, light settings): 48 s on 4 vCPUs (Intel Xeon).", "Together these used 57 vCPU-minutes."]}}